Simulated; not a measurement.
{"formula": "GdTbAg2Te4", "space_group": "Cmm2", "property": "relaxed structure and formation energy", "method": {"name": "r²SCAN+rVV10", "program": "our DFT code"}, "notes": ["A learned potential took the relaxation's first steps, and DFT finished it. No distortion of lower symmetry was looked for, except any that an order of spins or orbitals brings, so the crystal may be unstable against one.", "The values with spin–orbit coupling rest on a further run, with no atom moved and the spins started along c. All the others leave it out.", "The hull is built from a list of measured and predicted phases of these elements, in the same method. Most of those were relaxed by a learned potential and then loosely by DFT, which in a few left the potential's cell as it was.", "A label such as Te1 counts that element's sites, in the structure's order.", "Our list of phases has no other structure of this formula, so none was compared.", "Tb is calculated as trivalent, with its 4f electrons held in the core, so their moment and levels are left out. Its PAW file is pslibrary's, regenerated with an added f projector that was set by agreement with VASP.", "Holding 4f in the core leaves false steps in formation energy from one lanthanide to the next. The energy above the hull mostly cancels these steps. A frozen 4f shell overstates the lanthanides' contraction. In our r²SCAN tests against measured cells, insulators' volumes were typically 2% too large with Pr or Nd and 1 to 2% too small with Dy to Tm, against 0.5% too large with Y, La or Lu.", "Its gap is called direct or indirect in the zone of the magnetic cell, which is twice as large as the crystal's primitive cell and folds its bands.", "The formation energy isn't corrected for spin–orbit coupling.", "Without spin–orbit coupling, a narrow gap in r²SCAN+rVV10 of a compound of Sb, Te, Hg or Tl can be too wide as well as too narrow.", "Its values with spin–orbit coupling are our DFT code's without it, plus the changes that VASP finds in r²SCAN, since our DFT code can't add it with our PAW files that hold 4f electrons in the core.", "r²SCAN+rVV10 can choose the wrong magnetic order, or give one to a crystal that really has none."], "values": {"formation_energy_eV_per_atom": -1.072, "energy_above_hull_meV_per_atom": 0, "band_gap_eV": 1.08, "gap_is_direct": false, "least_direct_gap_eV": 1.1, "density_g_per_cm3": 7.32, "volume_Å3_per_atom": 29.55, "magnetic_order_without_the_4f_moments_of_Tb": "antiferromagnetic", "kind_of_order_is_decided_in_this_method": true, "net_moment_without_the_4f_moments_of_Tb_μB_per_formula_unit": 0.0, "band_gap_with_spin_orbit_eV": 1.07, "dimensions_of_bonding": 3, "is_polar": true, "nearest_neighbours_Å": {"Ag–Te": 2.89, "Tb–Te": 3.01, "Gd–Te": 3.03}, "neighbours": {"Ag": "4 Te at 2.89 Å, 2 Gd at 3.68 Å and 2 Tb at 3.68 Å [AgTe₄ tetrahedron, angles 102 to 125°]", "Gd": "6 Te (2 at 3.03, 2 at 3.06 and 2 at 3.15 Å) and 4 Ag at 3.68 Å [GdTe₆ octahedron, angles 81 to 97°]", "Tb": "6 Te (2 at 3.01, 2 at 3.04 and 2 at 3.15 Å) [TbTe₆ octahedron, angles 81 to 98°]", "Te1": "2 Ag at 2.89 Å, 1 Tb at 3.01 Å and 2 Gd at 3.06 and 3.15 Å", "Te2": "2 Ag at 2.89 Å, 1 Gd at 3.03 Å and 2 Tb at 3.04 and 3.15 Å"}, "lowest_mixture_of_other_formulas": [{"formula": "TbAgTe2", "space_group": "P-42_1m", "share_of_atoms": 0.5, "formation_energy_eV_per_atom": -1.084, "structure_is_from": "the Materials Project"}, {"formula": "Gd2Te3", "space_group": "Pnma", "share_of_atoms": 0.312, "formation_energy_eV_per_atom": -1.648, "structure_is_from": "the Materials Project"}, {"formula": "Ag2Te", "space_group": "P2_1/c", "share_of_atoms": 0.188, "formation_energy_eV_per_atom": -0.081, "structure_is_from": "the Materials Project"}], "energy_above_that_mixture_meV_per_atom": 0}, "structure": {"cell": {"a": 10.078, "b": 10.08, "c": 4.654}, "sites": [["Ag", "4c", 0.25, 0.25, 0], ["Gd", "2a", 0, 0, 0.1972], ["Tb", "2b", 0, 0.5, 0.8028], ["Te", "4d", 0.2039, 0, 0.7106], ["Te", "4e", 0, 0.2979, 0.2873]], "relaxed_in": "r²SCAN+rVV10", "before_relaxation": {"source": "a calculated one from the Open Quantum Materials Database", "space_group": "Cmm2", "cell": {"a": 10.088, "b": 10.093, "c": 4.746}, "sites": [["Ag", "4c", 0.25, 0.25, 0], ["Gd", "2a", 0, 0, 0.1965], ["Tb", "2b", 0, 0.5, 0.8034], ["Te", "4d", 0.2019, 0, 0.7132], ["Te", "4e", 0, 0.2986, 0.2868]]}}, "notes_on_the_results": {"notes": ["Through its 4 Te, Ag shares edges with 2 Gd and 2 Tb, and corners with 4 Ag (Ag–Te–Ag 121°), 2 Gd and 2 Tb. Through its 6 Te, Gd shares edges with 4 Ag and 2 Gd, and corners with 4 Ag and 8 Tb. Through its 6 Te, Tb shares edges with 4 Ag and 2 Tb, and corners with 4 Ag and 8 Gd.", "The formation energy is relative to fcc Ag, ferromagnetic hcp Gd, hcp Tb (taken without spin, though weak 5d moments would lower that metal by about 20 meV per atom in r²SCAN with 4f frozen) and trigonal Te.", "In VASP's r²SCAN, the gap with spin–orbit coupling is 1.09 eV, against 1.10 eV without it."], "on_the_method": {"known_error": "On compounds with a large volume per atom in our tests, it missed measured formation enthalpies by 0.06 eV per atom and volumes by 1.7% on average. Its competing phases and elements may have used any of our builds. Put on one zero, their energies agreed within 0.13 meV per atom in nine of ten, but about one magnetic run in fifty ended in another state."}}, "run_times": {"relaxation_and_ground_state": ["The learned potential PET-OMat, first guess at the structure, which DFT may not use (8 atoms): 6 s on 4 vCPUs (Intel Xeon).", "Our DFT code, r²SCAN+rVV10 single point, 7 runs (spin-polarised): from 22 s (8 atoms, 72 k-points, light settings) to 51 s (16 atoms, 36 k-points, light settings) on 4 vCPUs (Intel Xeon), summing to 3.9 min.", "Our DFT code, r²SCAN+rVV10 single point, 7 runs (spin-polarised): from 14 s (16 atoms, 40 k-points, light settings) to 40 s (16 atoms, 90 k-points) on 16 vCPUs (Intel Xeon), summing to 2.5 min.", "Our DFT code, r²SCAN+rVV10 relaxation, 2 runs (8 atoms, spin-polarised): 10 s (72 k-points, 2 steps) and 21 s (48 k-points, 5 steps) on 16 vCPUs (Intel Xeon).", "Our DFT code, r²SCAN+rVV10 single point with band energies, 3 runs (16 atoms, 90 k-points, spin-polarised): from 52 s (bands at 5 k-points) to 2.3 min (bands at 65 k-points) on 16 vCPUs (Intel Xeon), summing to 4.6 min."]}}